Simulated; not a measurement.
{"formula": "Sr2Pt2Ge", "space_group": "Fdd2", "property": "relaxed structure and formation energy", "method": {"name": "r²SCAN", "program": "our DFT code", "known_error": "On alloys and other crystals with few anions or none in our tests, it missed measured formation enthalpies by 0.05 eV per atom and volumes by 1.5% on average. Its competing phases and elements may have used any of our builds. Put on one zero, their energies agreed within 0.13 meV per atom in nine of ten, but about one magnetic run in fifty ended in another state."}, "notes": ["A learned potential took the relaxation's first steps, and DFT finished it. No distortion of lower symmetry was looked for, except any that an order of spins or orbitals brings, so the crystal may be unstable against one.", "The values with spin–orbit coupling rest on a further run, with no atom moved. All the others leave it out. In our tests on six compounds, our DFT code and VASP differed by 0.01 eV per atom on average in the coupling's effect on the formation energy.", "The hull is built from a list of measured and predicted phases of these elements, in the same method. Most of those were relaxed by a learned potential and then loosely by DFT, which in a few left the potential's cell as it was.", "In our tests the cohesive energies of 22 transition metals missed by 0.4 eV per atom on average, and a compound carries its elements' errors in proportion.", "The states at the Fermi level are averaged over about 0.1 eV.", "The formation energy is relative to fcc Sr (ferromagnetic in r²SCAN, unlike the real metal; the moments lower that metal by about 8 meV per Sr atom), fcc Pt and diamond Ge."], "structure": {"cell": {"a": 10.074, "b": 15.968, "c": 5.889}, "sites": [["Sr", "16b", 0.0831, 0.203, 0], ["Pt", "16b", 0.0913, 0.1269, 0.4989], ["Ge", "8a", 0, 0, 0.2857]], "relaxed_in": "r²SCAN", "before_relaxation": {"source": "a guess, made by putting other elements into another crystal's structure, and relaxing or resizing it with learned potentials", "space_group": "Fdd2", "cell": {"a": 10.047, "b": 16.023, "c": 5.888}, "sites": [["Sr", "16b", 0.0828, 0.2032, 0], ["Pt", "16b", 0.0917, 0.1271, 0.4948], ["Ge", "8a", 0, 0, 0.2861]]}}, "values": {"formation_energy_eV_per_atom": -0.941, "energy_above_hull_meV_per_atom": 18, "cohesive_energy_eV_per_atom": 4.71, "band_gap_eV": 0.0, "states_at_fermi_level_per_eV_per_atom": 0.34, "unenhanced_sommerfeld_coefficient_mJ_per_K2_per_mol_of_atoms": 0.8, "density_g_per_cm3": 8.95, "volume_Å3_per_atom": 23.68, "magnetic_order": "none", "formation_energy_with_spin_orbit_eV_per_atom": -0.909, "band_gap_with_spin_orbit_eV": 0.0, "states_at_fermi_level_with_spin_orbit_per_eV_per_atom": 0.31, "dimensions_of_bonding": 3, "is_polar": true, "nearest_neighbours_Å": {"Pt–Ge": 2.54, "Sr–Pt": 3.12}, "neighbours": {"Sr": "6 Pt at 3.12 to 3.25 Å, 4 Ge at 3.30 to 3.75 Å and 5 Sr (1 at 3.68, 2 at 3.71 and 2 at 3.84 Å)", "Pt": "2 Ge at 2.54 and 2.55 Å (152° apart), 2 Pt at 2.92 Å and 6 Sr at 3.12 to 3.25 Å", "Ge": "4 Pt (2 at 2.54 and 2 at 2.55 Å) and 8 Sr at 3.30 to 3.75 Å [icosahedron]"}, "lowest_mixture_of_other_formulas": [{"formula": "SrPtGe", "space_group": "P2_13", "share_of_atoms": 0.6, "formation_energy_eV_per_atom": -0.996, "structure_is_from": "the Materials Project"}, {"formula": "SrPt", "space_group": "P6_3/mmc", "share_of_atoms": 0.4, "formation_energy_eV_per_atom": -0.902, "structure_is_by_analogy": true}], "energy_above_that_mixture_meV_per_atom": 18}, "notes_on_the_results": {"notes": ["Another structure of this formula, one built by analogy with a form of Ca₂Pt₂Ge, in space group C2/c, lies 13 meV per atom above the crystal.", "The relaxed crystal is itself among the listed phases, one built by analogy with a form of Ca₂Pd₂Ge.", "No lower state came from starting with parallel spins."]}, "run_times": {"relaxation_and_ground_state": ["The learned potential PET-MAD, first guess at the structure, which DFT may not use (10 atoms): 10 s on 4 vCPUs (AMD EPYC).", "Our DFT code, r²SCAN single point, 5 runs (10 atoms): from 16 s (135 k-points, light settings) to 45 s (448 k-points) on 4 vCPUs (AMD EPYC), summing to 1.9 min.", "Our DFT code, r²SCAN relaxation (10 atoms, 192 k-points, 5 steps): 10 s on 16 vCPUs (AMD EPYC).", "Our DFT code, r²SCAN single point with band energies (10 atoms, 192 k-points, bands at 198 k-points): 28 s on 16 vCPUs (AMD EPYC).", "Our DFT code, r²SCAN single point with density of states (10 atoms, 75 k-points, 600-point k-mesh for the density of states): 13 s on 16 vCPUs (AMD EPYC).", "Our DFT code, r²SCAN+SOC single point with density of states (10 atoms, 75 k-points, 600-point k-mesh for the density of states): 45 s on 16 vCPUs (AMD EPYC).", "Together these used 34 vCPU-minutes."]}}